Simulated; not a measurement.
{"formula": "MgAu2Ga2", "space_group": "P6_3/mmc", "property": "orbital make-up of the electronic states", "method": {"name": "r²SCAN, with Löwdin's projections of the states", "program": "our DFT code", "known_error": "In our tests on 61 crystals, our DFT code and VASP agreed within 0.05 eV on a centre and 1 point on a share nine times in ten, but another choice of orbitals often changes a share by 10 to 60% of itself, and typically moves a centre by 0.1 eV, or by 0.3 for an early metal's d and 0.7 for a metal's p."}, "notes": ["Our DFT code projects the states on free atoms' orbitals, made orthogonal by Löwdin's method, and our own script averages over energy, so counts and shares are approximate.", "A shell's centre is the mean energy of the middle 80% of its filled states, over all its element's atoms, and its marks are the means around their 10% and 90% points. Its count includes its share of the bonds, so a formally empty shell has one too.", "Energies are from the Fermi level, and states are counted down to −12 eV, or −17 for Ga 4s and Ga 4p. A shell may have gaps between its marks, so its centre is a mean and needn't be a level. Weight in a distant band can pull a mark far out, and the centre too.", "Densities of states are of both spins, and are converged to about 5%, except beside narrow peaks and in dips. Those at the Fermi level are averaged over about 0.1 eV, so beside a steep edge they take in its tail.", "The rest of the states lies in shells that aren't named, such as most elements' outer s, or in no orbital, as between the atoms. Most metals' empty p shells aren't projected on, so their neighbours' counts and shares take in part of that weight.", "These states are calculated without spin–orbit coupling, which would split Au 5d."], "values": {"filled_shells": {"Au 5d": {"electrons_per_atom": 9.6, "centre_eV": -5.37, "lower_mark_eV": -6.5, "upper_mark_eV": -4.1}, "Ga 4s": {"electrons_per_atom": 1.4, "centre_eV": -6.12, "lower_mark_eV": -9.2, "upper_mark_eV": -1.4}, "Ga 4p": {"electrons_per_atom": 2.3, "centre_eV": -3.47, "lower_mark_eV": -7.5, "upper_mark_eV": -0.5}}, "states_at_the_fermi_level_per_eV_per_atom": 0.37, "mean_states_per_eV_per_atom_in_ranges_from_the_fermi_level": {"−1.5 to 0 eV": 0.34, "−0.3 to 0 eV": 0.35, "0 to 0.3 eV": 0.36, "0 to 1.5 eV": 0.34}, "shares_at_the_fermi_level_percent": {"Ga 4p": 57, "Au 5d": 10, "Ga 4s": 10, "the rest": 24}, "states_at_the_fermi_level_per_eV_per_atom_of_its_element": {"Au 5d": 0.088, "Ga 4s": 0.088, "Ga 4p": 0.53}}, "structure": {"cell": {"a": 4.313, "c": 12.184}, "sites": [["Mg", "2b", 0, 0, 0.25], ["Au", "4f", "1/3", "2/3", 0.1348], ["Ga", "4f", "1/3", "2/3", 0.5782]], "relaxed_in": "r²SCAN", "starting_structure": "a calculated one, made by putting other elements into a structure from the Materials Project or the Crystallography Open Database and relaxing it with the learned potential PET-OMat"}, "ground_state": {"method": "r²SCAN", "program": "our DFT code", "energy_above_hull_meV_per_atom": 22, "magnetic_order": "none"}, "notes_on_the_results": {"notes": ["Within 1.5 eV of the Fermi level the density of states, per eV and atom and averaged over about 0.1 eV, is highest (0.43) at +0.50 eV. Within 1.5 eV of the Fermi level it is lowest (0.24) at the upper end of that range."]}, "run_times": {"this_property": ["Our DFT code, r²SCAN single point with density of states (10 atoms, 300 k-points, 1,944-point k-mesh for the density of states): 16 s on 16 vCPUs (AMD EPYC)."]}}